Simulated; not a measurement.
{"formula": "K2Ce2US6", "space_group": "C2/m", "property": "band gap", "method": {"name": "HSE06, without phonons or spin–orbit coupling", "program": "dft", "known_error": "We have no test on such magnets, and in our tests on four magnetic dioxides of actinides HSE06 missed the measured gap by 0.3 eV on average."}, "notes": ["Whether the gap is direct is judged in the zone of the magnetic cell, which is twice as large as the crystal's primitive cell and folds its bands.", "Spin–orbit coupling, which is left out, splits a partly filled f shell, and may change this gap markedly.", "The remaining notes are on the crystal's structure and ground state.", "r²SCAN leaves the 4f electron of trivalent Ce at the Fermi level, which can make an insulator a metal. A partly filled 4f shell has several states in r²SCAN, and a calculation can end in one that is up to 0.1 eV per atom above the lowest.", "A partly filled 5f shell has several states in r²SCAN, and a calculation can end in one that is up to 0.1 eV per atom above the lowest, with another gap and another ranking of the magnetic orders.", "The ground state's moments on uranium are the spins alone, without the orbital moments that spin–orbit coupling brings. The real moments on uranium, and their order, may be quite different, or they may vanish.", "r²SCAN puts the filled 5f levels of uranium too high and the empty ones too low, so the real gap may be much wider than r²SCAN's.", "r²SCAN+rVV10 can choose the wrong magnetic order, or give one to a crystal that really has none."], "caution": "The crystal's structure or ground state is in some doubt; see the notes after the results.", "values": {"band_gap_eV": 2.85, "gap_type": "direct", "least_direct_gap_eV": 2.85, "band_gap_with_spin_orbit_eV": null}, "structure": {"cell": {"a": 7.228, "b": 12.443, "c": 7.693, "beta": 108.39}, "sites": [["K", "4g", 0, 0.1699, 0], ["Ce", "4h", 0, 0.3342, 0.5], ["U", "2c", 0, 0, 0.5], ["S", "4i", 0.2472, 0, 0.2988], ["S", "8j", 0.2263, 0.1623, 0.7011]], "relaxed_in": "r²SCAN+rVV10", "starting_structure": "a calculated one from the Alexandria database"}, "ground_state": {"method": "r²SCAN+rVV10", "program": "dft", "energy_above_hull_meV_per_atom": 49, "band_gap_eV": 0.29, "band_gap_with_spin_orbit_eV": 0.28, "magnetic_order": "antiferromagnetic"}, "notes_on_the_results": {"notes": ["HSE06 with spin–orbit coupling isn't set up here for magnets. The change that the coupling makes in r²SCAN+rVV10 would leave a gap of 2.84 eV, but what it does to this partly filled shell there needn't hold in HSE06.", "The remaining notes are on the crystal's structure and ground state.", "In its magnetic order, a distortion strains the crystal by up to 0.2%, which is averaged out in the structure that is given."]}, "run_times": {"this_property": ["HSE06 single point with band energies, with its SCF unconverged, 2 runs (22 atoms, 12 k-points, bands at 7 k-points, spin-polarised): 2.6 to 3.5 min each on 32 vCPUs (Intel Xeon).", "PBEsol+U single point, with its SCF unconverged (22 atoms, 4 k-points, spin-polarised): 8.9 min on 4 vCPUs (Intel Xeon).", "PBEsol+U single point, 2 runs (22 atoms, 4 k-points, spin-polarised): 28 s to 10 min each on 4 vCPUs (Intel Xeon).", "PBEsol+U search for the lowest filling of the orbitals (22 atoms, 4 k-points, spin-polarised, light settings): 2.9 min on 4 vCPUs (Intel Xeon).", "HSE06 single point with band energies (22 atoms, 12 k-points, bands at 7 k-points, spin-polarised): 27 min on 32 vCPUs (Intel Xeon).", "Together these used 19 vCPU-hours."]}}